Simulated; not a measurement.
{"material": "amorphous Ge₄₇Sb₂₁Te₃₂", "family": "selector and phase-change alloys", "design": {"base": "Ge", "second": "Te", "second_percent": 32, "third": "Sb", "third_percent": 21, "fourth": null, "fourth_percent": 0}, "nominal_atomic_percent": {"Ge": 47.0, "Sb": 21.0, "Te": 32.0}, "method": "One cell of this glass, which learned potentials quenched from the melt and DFT then relaxed. One cell's values scatter about the glass's. The melts were cooled under a load, which was chosen to bring six trial glasses near their measured densities. So fast a quench leaves more disorder than a real glass has, and the composition may really crystallise or unmix. VASP then calculated the cells in r²SCAN+rVV10 at one k-point, without spin. A cell counts as relaxed if no force is over 0.15 eV/Å. A learned potential proposes how the ions follow a strain or a field, and directions in which it slides are pinned. That can leave one cell's modulus a fifth too high. The moduli are Voigt's averages, an upper bound. Neighbours are counted within 0.4 Å of the sum of their covalent radii but not across four-membered rings, and their means are over the atoms. The mean bond length averages each kind of bond's median. The formation energy is from the elements' crystals and molecules, whose runs had their own cutoff and k-meshes, with no correction. The electrons' responses are plain r²SCAN's. The spectrum is of independent electrons on a finer mesh, with the empty bands raised by HSE06's shift. Tauc's line is fitted where α is 100,000 to 400,000 per cm. The index is at 1550 nm, from that spectrum alone. The index leaves out the defects' absorption, below the Tauc gap or under 0.25 eV in r²SCAN. A nearly gapless cell's index can be a fifth from the others'.", "check_against_measurements": {"summary": "Against measurements on chalcogenide films and glasses, this method's mean error, and its root-mean-square error in a change, were: density 3% low and 4% (32 cases, and 1 with no value); Young's modulus 14% low and 20% (32 cases); index 7% high and 11% (18 cases); dielectric constant κ 4% high and 24% (8 cases, and 2 with no value); Tauc gap 22% low and 29% (27 cases). Over amorphous materials of all sorts, they were 1% high and 2% for 50 bond lengths, and 1% high and 13% for 53 coordination numbers. Between like materials the Tauc gap did no better than predicting no change. There were too few cases to judge dielectric constant κ. No formation energy or thermal conductivity was compared.", "properties": {"density": {"bar": "met", "least_change_taken_as_resolved": "10%"}, "Young's modulus": {"bar": "missed, with an error in a change of 20%, against a bar of 13% and 44% for predicting no change", "least_change_taken_as_resolved": "22%"}, "refractive index": {"bar": "missed, with an error in a change of 11%, against a bar of 3.5% and 22% for predicting no change", "least_change_taken_as_resolved": "13%"}, "mean bond length": {"bar": "missed, with an error in a change of 2.7% among films, against a bar of 2% and 22% for predicting no change", "least_change_taken_as_resolved": "4%"}, "mean coordination number": {"bar": "missed, with an error in a change of 13% (15% among films), against a bar of 10% and 69% for predicting no change", "least_change_taken_as_resolved": "17%"}}, "failed": {"Tauc gap, between like materials": "an error in a change of 29%, against a bar of 9% and 24% for predicting no change"}}, "atoms_in_the_cell": {"Ge": 48, "Sb": 22, "Te": 33}, "density_g_per_cm3": 5.575, "youngs_modulus_gpa": 34.488, "mean_coordination": 3.165, "mean_bond_length_angstrom": 2.663, "formation_energy_ev_per_atom": 0.112, "bulk_modulus_gpa": 23.986, "shear_modulus_gpa": 13.682, "failures": [], "structure_from_the_learned_potential": {"cubic_cell_side_angstrom": 14.505, "positions_angstrom": {"Ge": [[1.768, 5.453, 7.699], [6.14, 9.276, 5.537], [2.383, 8.649, 4.161], [12.403, 13.9, 4.796], [3.847, 4.101, 8.307], [5.817, 6.042, 3.145], [5.009, 6.359, 0.771], [5.044, 7.408, 6.707], [8.591, 13.452, 0.232], [9.731, 1.94, 3.465], [1.416, 13.402, 14.489], [4.759, 11.386, 5.776], [14.193, 6.142, 6.435], [14.248, 12.895, 1.737], [3.957, 4.303, 14.37], [5.544, 3.571, 3.0], [12.109, 6.311, 7.963], [9.279, 4.059, 4.764], [5.603, 10.476, 13.607], [10.449, 0.69, 5.415], [12.908, 12.882, 12.316], [1.052, 0.107, 10.067], [9.075, 11.604, 4.599], [8.808, 0.159, 12.576], [9.189, 2.615, 12.749], [7.744, 11.071, 0.34], [11.41, 8.784, 8.327], [7.404, 3.574, 6.314], [5.626, 2.378, 5.149], [3.665, 8.605, 8.383], [2.662, 3.544, 10.557], [7.078, 2.826, 1.157], [9.15, 9.927, 8.262], [11.941, 11.208, 13.862], [8.525, 9.598, 5.917], [11.582, 8.703, 2.462], [10.707, 9.154, 12.868], [7.983, 5.951, 13.264], [5.292, 14.382, 7.786], [2.082, 4.709, 12.79], [13.471, 11.773, 10.169], [6.257, 7.732, 13.649], [11.094, 4.281, 6.563], [11.764, 5.271, 12.483], [3.553, 10.172, 0.53], [5.734, 1.447, 9.703], [8.74, 13.575, 6.022], [12.17, 12.348, 8.107]], "Sb": [[11.738, 2.316, 1.695], [6.215, 14.28, 5.306], [8.644, 6.009, 3.084], [1.522, 10.94, 13.471], [11.6, 11.419, 3.71], [12.191, 4.93, 2.845], [2.757, 7.708, 1.075], [0.066, 0.382, 12.745], [3.626, 14.098, 1.347], [4.798, 9.772, 10.561], [9.434, 12.644, 8.512], [9.309, 4.215, 0.435], [13.877, 10.105, 0.846], [7.555, 8.801, 10.186], [11.091, 1.865, 7.735], [3.133, 2.564, 6.098], [4.669, 7.036, 11.603], [7.723, 0.524, 2.28], [5.543, 2.346, 13.541], [3.651, 11.606, 2.799], [2.022, 7.397, 12.741], [0.128, 5.661, 1.45]], "Te": [[14.331, 7.786, 4.372], [2.479, 10.131, 6.608], [8.356, 2.335, 8.395], [7.044, 11.694, 2.9], [0.687, 3.22, 8.827], [1.073, 11.901, 3.807], [1.53, 7.454, 9.348], [0.016, 3.599, 13.984], [13.243, 5.744, 10.326], [12.808, 9.282, 10.545], [10.079, 7.751, 4.879], [13.779, 14.082, 7.0], [13.405, 3.868, 5.22], [8.798, 10.736, 11.804], [6.402, 5.505, 7.912], [9.368, 8.933, 0.86], [3.529, 6.21, 4.956], [1.55, 11.954, 9.937], [3.074, 3.297, 2.112], [7.011, 13.876, 10.861], [11.34, 2.853, 11.394], [3.333, 1.046, 11.172], [2.82, 14.445, 7.008], [12.722, 10.273, 6.548], [5.808, 11.864, 8.238], [5.31, 13.263, 13.775], [13.054, 7.466, 14.365], [13.885, 0.751, 3.096], [10.899, 14.04, 11.129], [6.178, 8.779, 3.018], [7.051, 3.939, 11.704], [11.098, 13.044, 1.141], [9.693, 6.552, 11.386]]}}, "structure_relaxed_by_dft": {"cubic_cell_side_angstrom": 14.566, "positions_angstrom": {"Ge": [[1.853, 5.442, 7.675], [6.21, 9.33, 5.595], [2.425, 8.684, 4.284], [12.388, 14.005, 4.782], [3.886, 4.038, 8.327], [5.74, 6.069, 3.183], [5.029, 6.366, 0.776], [5.145, 7.393, 6.773], [8.615, 13.573, 0.301], [9.759, 1.969, 3.549], [1.314, 13.303, 0.106], [4.795, 11.447, 5.864], [14.318, 6.083, 6.432], [14.226, 12.713, 1.909], [4.064, 4.331, 14.345], [5.536, 3.565, 2.983], [12.244, 6.315, 7.952], [9.274, 4.148, 4.757], [5.658, 10.557, 13.67], [10.489, 0.737, 5.517], [12.91, 12.875, 12.275], [0.899, 0.15, 10.342], [9.177, 11.713, 4.561], [8.874, 0.239, 12.699], [9.285, 2.704, 12.874], [7.727, 11.194, 0.475], [11.511, 8.745, 8.309], [7.445, 3.598, 6.34], [5.764, 2.29, 5.131], [3.735, 8.545, 8.45], [2.639, 3.538, 10.565], [7.204, 2.965, 1.135], [9.232, 9.857, 8.215], [11.849, 11.263, 13.815], [8.641, 9.643, 5.837], [11.691, 8.762, 2.387], [10.644, 9.171, 12.891], [8.073, 6.093, 13.334], [5.262, 14.446, 7.97], [2.18, 4.786, 12.786], [13.485, 11.74, 10.14], [6.32, 7.866, 13.826], [11.123, 4.391, 6.552], [11.824, 5.343, 12.5], [3.583, 10.206, 0.535], [5.644, 1.511, 9.877], [8.851, 13.597, 6.132], [12.169, 12.28, 8.096]], "Sb": [[11.712, 2.258, 1.691], [6.298, 14.264, 5.546], [8.516, 6.076, 3.066], [1.584, 10.942, 13.457], [11.672, 11.652, 3.424], [12.227, 4.898, 2.756], [2.74, 7.715, 1.033], [14.495, 0.295, 12.987], [3.495, 14.128, 1.465], [4.858, 9.836, 10.528], [9.484, 12.555, 8.6], [9.446, 4.393, 0.498], [13.884, 10.131, 0.6], [7.557, 8.769, 10.099], [11.137, 2.011, 7.815], [3.276, 2.549, 6.081], [4.801, 7.095, 11.726], [7.731, 0.661, 2.288], [5.72, 2.412, 13.549], [3.633, 11.619, 2.838], [2.104, 7.466, 12.749], [0.143, 5.671, 1.462]], "Te": [[14.432, 7.756, 4.438], [2.525, 10.107, 6.716], [8.372, 2.272, 8.387], [7.044, 11.868, 2.976], [0.761, 3.18, 8.771], [1.072, 11.834, 3.968], [1.537, 7.428, 9.346], [0.085, 3.674, 13.972], [13.323, 5.713, 10.264], [12.901, 9.224, 10.525], [10.117, 7.75, 4.787], [13.795, 14.012, 6.97], [13.382, 3.848, 5.198], [8.724, 10.705, 11.788], [6.384, 5.447, 8.047], [9.41, 9.038, 0.861], [3.52, 6.21, 5.067], [1.49, 12.126, 9.845], [3.089, 3.283, 2.004], [7.032, 14.064, 11.005], [11.449, 2.896, 11.508], [3.268, 1.094, 11.37], [2.827, 14.539, 7.045], [12.748, 10.246, 6.511], [5.913, 11.919, 8.334], [5.265, 13.381, 14.001], [13.041, 7.446, 14.348], [13.9, 0.698, 3.027], [10.874, 14.098, 11.135], [6.041, 8.775, 3.066], [7.187, 4.092, 11.733], [11.162, 13.303, 1.04], [9.776, 6.665, 11.379]]}}, "run_times": ["melt and quench on a learned NEP in LAMMPS, and an anneal on PET-MAD-S 1.6, 6 runs (97 to 103 atoms): 1,006 to 2,099 s each on 4 vCPUs (AMD EPYC).", "r²SCAN+rVV10 relaxation in VASP, 6 runs (97 to 103 atoms): 560 to 1,173 s each on 16 vCPUs (AMD EPYC, Intel Xeon).", "r²SCAN response to a field in VASP (97 atoms): 3,000 s on 16 vCPUs (AMD EPYC).", "r²SCAN+rVV10 force constants in VASP (97 atoms): 620 s on 16 vCPUs (AMD EPYC).", "r²SCAN+rVV10 elastic constants in VASP, 6 runs (97 to 103 atoms): 805 to 1,610 s each on 16 vCPUs (AMD EPYC).", "HSE06 levels in VASP, 4 runs (97 to 103 atoms): 193 to 342 s each on 16 vCPUs (AMD EPYC).", "r²SCAN optical spectrum in VASP, 4 runs (97 to 103 atoms): 444 to 645 s each on 16 vCPUs (AMD EPYC, Intel Xeon).", "r²SCAN response to a field in VASP, with no result, 3 runs: 51 to 4,902 s each on 16 vCPUs (AMD EPYC, Intel Xeon)."]}